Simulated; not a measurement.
{"formula": "CoMn3O8", "space_group": "R-3m", "property": "refractive index and optical absorption", "method": {"name": "r²SCAN+U+rVV10 by independent particles, moved to HSE06's gap, without excitons, local fields, phonons or spin–orbit coupling", "program": "dft", "known_error": "We have no test on magnets, and in our tests on 54 other crystals with direct gaps over 1.2 eV, it missed the refractive index measured below the gap by 3% on average."}, "notes": ["In a magnet one shift for all transitions is crude, and those within an ion's own shell, which colour many such crystals, are missing. Local fields would lower the index and the absorption most for light polarised perpendicular to its layers. In our tests on four layered semiconductors, that index less the one within the layers was 0.2 to 0.6 too high, so a large birefringence may be half the real one, and a small one many times too small or of the wrong sign.", "The onsets share the error of HSE06's gap. In our tests on 44 magnetic insulators of 3d metals, HSE06 missed the measured gap, mostly an edge of absorption, by 0.7 eV on average, and was usually too wide.", "Coordinates of k are in the reciprocal axes of the conventional cell.", "The remaining notes are on the crystal's structure and ground state.", "In our tests on oxides, the gap in r²SCAN with a U missed measured ones by 0.5 eV on average, and was about as often too wide as too narrow.", "r²SCAN+U+rVV10 can choose the wrong magnetic order, or give one to a crystal that really has none."], "caution": "The crystal's structure or ground state is in some doubt; see the notes after the results.", "values": {"refractive_index_at_long_wavelengths": 2.56, "electronic_permittivity": 6.57, "refractive_index_at_589_nm": 2.76, "refractive_index_at_589_nm_by_polarisation": {"across c": 2.96, "along c": 2.32}, "birefringence_at_long_wavelengths": 0.544, "birefringence_at_589_nm": 0.634, "abbe_number": 8.8, "onset_of_direct_absorption_at_1_per_μm_eV": 2.76, "onset_above_band_gap_eV": 0.19, "onset_of_direct_absorption_at_10_per_μm_eV": 3.21, "direct_absorption_at_589_nm_per_μm": 0, "efficiency_of_an_ideal_solar_cell_0.5_μm_thick_by_direct_absorption_percent": 6.8}, "structure": {"cell": {"a": 5.702, "c": 13.215}, "sites": [["Co", "3a", 0, 0, 0], ["Mn", "9e", 0.5, 0, 0], ["O", "6c", 0, 0, 0.2617], ["O", "18h", 0.1654, 0.8346, 0.0713]], "relaxed_in": "r²SCAN+U+rVV10 (U = 2.3 eV on Co and 1.7 eV on Mn)", "starting_structure": "a calculated one from the Alexandria database"}, "ground_state": {"method": "r²SCAN+U+rVV10", "program": "dft", "energy_above_hull_meV_per_atom": 110, "magnetic_order": "ferromagnetic", "kind_of_order_is_decided_in_this_method": false}, "notes_on_the_results": {"notes": ["Every transition is moved up by 1.16 eV, which makes the least direct gap 2.76 eV, as in HSE06. The band gap in HSE06 is 2.57 eV, and without phonons nothing is absorbed between the two.", "The transition across r²SCAN+U+rVV10's least direct gap, at a point near k = (0, 0.46, 0.86), is weak: its Kane energy 2|p|²/m is 0.14 eV, as a mean over polarisations (0.03 across c and 0.36 along c). The first transition at that point whose mean Kane energy is 1 eV or more lies 0.67 eV higher.", "Some polarisation reaches 1 per μm at 2.76 eV, and at 2.86 eV all of them do, a spread of 0.10 eV. By axis, it is first reached at 2.86 eV across c and 2.76 eV along c.", "Up to 10 eV, the mean ε₂, smoothed, has peaks of 12 at 4.7 eV, 11 at 5.4 eV and 8.1 at 6.5 eV.", "Sunlight (AM1.5G) offers 5.3 mA/cm² above the band gap of 2.57 eV, of which a film 500 nm thick on a mirror, with no reflection at its front, absorbs 3.3 by direct transitions. With only the radiative loss of a perfect absorber with that gap, a film's efficiency would be 6.8%.", "The remaining notes are on the crystal's structure and ground state.", "Another structure of this formula, one from the Materials Project in space group P6_3mc, lies 9 meV per atom below the crystal.", "The magnetic order is undecided, since the lowest states are too close to rank with confidence.", "The gap depends on the order: in r²SCAN+U+rVV10 and on the same k-points, another state, with opposed spins and no net moment, has a gap that is 0.27 eV wider."]}, "run_times": {"this_property": ["HSE06 single point with band energies (12 atoms, 4×4×4 k-mesh, bands at 3 k-points, spin-polarised): 53 s on 16 vCPUs (AMD EPYC).", "r²SCAN+U+rVV10 single point with independent-particle optics, 2 runs (12 atoms, 400 k-points, spin-polarised): 26 s (1 k-point for the optics, 37 empty bands) and 1.8 min (51 empty bands) on 16 vCPUs (AMD EPYC).", "Together these used 50 vCPU-minutes."]}}